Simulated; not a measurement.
{"material": "amorphous Si₆₉Y₃₁ oxide", "family": "silicate glasses and oxynitrides", "design": {"base": "Si", "second": "Y", "second_percent": 31, "third": null, "third_percent": 0, "fourth": null, "fourth_percent": 0, "nitrogen": 0}, "nominal_atomic_percent": {"O": 64.85, "Si": 24.25, "Y": 10.9}, "method": "One cell of this glass, which learned potentials quenched from the melt and DFT then relaxed. One cell's values scatter about the glass's. Springs kept the hot anions from pairing. So fast a quench leaves more disorder than a real glass has, and the composition may really crystallise or unmix. VASP then calculated the cells in r²SCAN+rVV10 at one k-point, without spin. A cell counts as relaxed if no force is over 0.15 eV/Å. A learned potential proposes how the ions follow a strain or a field, and directions in which it slides are pinned. That can leave one cell's modulus a fifth too high. The moduli are Voigt's averages, an upper bound. Neighbours are counted within 1.32 times the cation's usual distance to its three nearest anions, and their means are over the cations. The mean bond length averages each kind of bond's median. The formation energy is from the elements' crystals and molecules, whose runs had their own cutoff and k-meshes, with no correction. The electrons' responses are plain r²SCAN's. The spectrum is of independent electrons on a finer mesh, with the empty bands raised by HSE06's shift. Tauc's line is fitted where α is 30,000 to 200,000 per cm, and no gap is given where it ends well below the cells' lowest transitions. The index is at 633 nm, from ε∞ in a finite field, with that spectrum's dispersion.", "check_against_measurements": {"summary": "Against measurements on dense films and bulk glasses of oxides and oxynitrides, this method's mean error, and its root-mean-square error in a change, were: density 1% low and 5% (45 cases); Young's modulus 18% low and 21% (29 cases); index 1% high and 3% (34 cases); dielectric constant κ 3% low and 37% (76 cases); Tauc gap 13% low and 23% (31 cases, and 1 with no value). Over amorphous materials of all sorts, they were 1% high and 2% for 50 bond lengths, and 1% high and 13% for 53 coordination numbers. No formation energy or thermal conductivity was compared.", "properties": {"density": {"bar": "met", "least_change_taken_as_resolved": "12%"}, "Young's modulus": {"bar": "missed, with an error in a change of 21% (23% among films), against a bar of 11% and 64% for predicting no change", "least_change_taken_as_resolved": "26%"}, "refractive index": {"bar": "missed, with an error in a change of 4.1% among films, against a bar of 3.5% and 19% for predicting no change", "least_change_taken_as_resolved": "7%"}, "dielectric constant κ": {"bar": "missed, with an error in a change of 37% (45% among films), against a bar of 15% and 90% for predicting no change", "least_change_taken_as_resolved": "57%"}, "Tauc gap": {"bar": "missed, with an error in a change of 23%, against a bar of 9% and 39% for predicting no change", "least_change_taken_as_resolved": "26%"}, "mean bond length": {"bar": "missed, with an error in a change of 2.7% among films, against a bar of 2% and 22% for predicting no change", "least_change_taken_as_resolved": "4%"}, "mean coordination number": {"bar": "missed, with an error in a change of 13% (15% among films), against a bar of 10% and 69% for predicting no change", "least_change_taken_as_resolved": "17%"}}}, "atoms_in_the_cell": {"O": 66, "Si": 24, "Y": 12}, "density_g_per_cm3": 3.4, "youngs_modulus_gpa": 92.176, "mean_coordination": 4.778, "mean_bond_length_angstrom": 1.925, "formation_energy_ev_per_atom": -3.264, "static_dielectric_constant": 7.805, "refractive_index": 1.671, "tauc_gap_ev": 6.608, "bulk_modulus_gpa": 64.747, "shear_modulus_gpa": 36.499, "electronic_dielectric_constant": 2.747, "hse06_gap_between_levels_at_gamma_ev": 5.84, "failures": [], "structure_from_the_learned_potential": {"cubic_cell_side_angstrom": 11.097, "positions_angstrom": {"O": [[5.894, 3.326, 9.423], [8.225, 3.08, 10.564], [5.51, 10.783, 1.43], [6.829, 8.114, 8.809], [2.655, 10.535, 7.482], [11.037, 4.3, 6.006], [6.46, 4.746, 0.723], [5.839, 4.069, 3.307], [7.48, 6.022, 2.987], [4.142, 9.387, 10.052], [7.06, 1.694, 5.107], [3.516, 3.827, 2.162], [4.674, 1.629, 2.684], [7.084, 7.356, 6.327], [8.075, 7.952, 11.046], [10.847, 4.383, 3.369], [9.439, 8.388, 4.468], [0.412, 0.952, 7.1], [6.003, 0.101, 9.388], [0.928, 9.246, 5.006], [3.985, 2.82, 4.756], [6.768, 3.829, 6.572], [6.707, 10.519, 3.948], [1.58, 5.494, 1.96], [10.512, 2.092, 4.478], [9.704, 10.872, 5.798], [1.041, 10.588, 2.307], [4.671, 5.32, 5.598], [10.932, 8.129, 1.867], [10.693, 7.552, 6.55], [0.614, 5.556, 9.18], [10.253, 5.369, 0.31], [8.059, 11.017, 10.94], [2.684, 7.105, 9.962], [2.662, 4.635, 10.819], [6.676, 8.697, 1.987], [2.417, 0.66, 5.078], [9.415, 0.224, 8.45], [8.667, 3.918, 4.984], [9.038, 6.238, 9.199], [0.364, 6.72, 4.218], [4.834, 8.611, 6.956], [4.111, 7.81, 1.02], [2.237, 8.254, 2.804], [9.144, 10.204, 2.104], [10.965, 7.713, 10.203], [5.443, 6.139, 8.071], [2.775, 5.086, 8.152], [8.208, 3.554, 2.295], [10.215, 1.253, 0.85], [1.943, 9.194, 0.395], [4.828, 0.285, 5.512], [4.171, 6.678, 3.51], [3.846, 2.008, 7.213], [8.882, 2.157, 6.983], [2.707, 7.167, 5.789], [2.23, 5.056, 4.466], [3.628, 1.082, 0.206], [7.111, 10.561, 6.59], [1.204, 2.949, 1.114], [10.55, 10.187, 10.844], [9.188, 8.797, 8.799], [6.072, 2.151, 0.585], [1.682, 0.745, 9.439], [4.497, 9.248, 3.359], [0.514, 9.654, 8.47]], "Si": [[4.492, 3.127, 3.252], [1.13, 9.011, 1.856], [3.472, 6.081, 4.877], [4.922, 1.198, 1.148], [5.884, 7.543, 7.497], [7.05, 4.63, 2.259], [10.591, 9.161, 9.597], [9.862, 0.796, 7.034], [10.451, 6.178, 10.08], [6.464, 0.201, 5.356], [2.239, 4.177, 1.225], [0.98, 5.463, 3.457], [9.401, 10.944, 0.734], [8.24, 7.624, 9.5], [3.671, 1.488, 5.673], [7.841, 2.839, 5.917], [5.915, 9.851, 2.743], [3.791, 7.953, 2.6], [3.199, 8.368, 10.834], [6.658, 3.442, 10.84], [1.254, 11.056, 8.101], [2.257, 5.59, 9.581], [10.31, 3.63, 4.759], [10.937, 8.044, 5.011]], "Y": [[1.326, 0.783, 0.482], [3.979, 0.42, 9.028], [6.357, 9.513, 10.785], [8.812, 8.044, 2.243], [6.802, 5.564, 5.091], [3.241, 9.41, 5.721], [7.74, 1.294, 9.246], [4.811, 4.167, 7.677], [9.904, 3.404, 1.109], [1.021, 5.885, 6.801], [0.368, 0.201, 4.366], [8.634, 9.043, 6.519]]}}, "structure_relaxed_by_dft": {"cubic_cell_side_angstrom": 11.096, "positions_angstrom": {"O": [[5.877, 3.311, 9.421], [8.219, 3.077, 10.558], [5.528, 10.788, 1.448], [6.82, 8.111, 8.813], [2.665, 10.546, 7.488], [11.063, 4.265, 5.989], [6.447, 4.747, 0.72], [5.835, 4.075, 3.307], [7.471, 6.031, 2.988], [4.145, 9.39, 10.049], [7.059, 1.708, 5.098], [3.52, 3.827, 2.16], [4.676, 1.632, 2.704], [7.068, 7.368, 6.329], [8.08, 7.953, 11.045], [10.846, 4.394, 3.354], [9.429, 8.376, 4.48], [0.414, 0.96, 7.105], [6.0, 0.096, 9.392], [0.921, 9.241, 5.016], [3.979, 2.835, 4.77], [6.775, 3.843, 6.572], [6.714, 10.506, 3.973], [1.589, 5.508, 1.948], [10.502, 2.085, 4.432], [9.71, 10.868, 5.801], [1.035, 10.577, 2.304], [4.678, 5.324, 5.601], [10.932, 8.109, 1.865], [10.695, 7.527, 6.558], [0.619, 5.55, 9.183], [10.251, 5.37, 0.313], [8.054, 11.013, 10.945], [2.687, 7.104, 9.949], [2.675, 4.631, 10.812], [6.677, 8.687, 1.998], [2.411, 0.665, 5.073], [9.417, 0.229, 8.455], [8.678, 3.925, 4.976], [9.035, 6.233, 9.193], [0.366, 6.722, 4.213], [4.826, 8.619, 6.95], [4.11, 7.811, 1.016], [2.239, 8.253, 2.806], [9.146, 10.188, 2.107], [10.961, 7.712, 10.19], [5.433, 6.142, 8.079], [2.778, 5.073, 8.142], [8.206, 3.566, 2.29], [10.219, 1.248, 0.858], [1.938, 9.184, 0.388], [4.829, 0.302, 5.517], [4.184, 6.677, 3.507], [3.84, 2.009, 7.222], [8.888, 2.157, 6.968], [2.706, 7.166, 5.781], [2.235, 5.057, 4.453], [3.631, 1.073, 0.225], [7.117, 10.599, 6.618], [1.206, 2.953, 1.115], [10.542, 10.18, 10.841], [9.177, 8.795, 8.792], [6.072, 2.15, 0.592], [1.674, 0.748, 9.45], [4.499, 9.248, 3.362], [0.511, 9.658, 8.46]], "Si": [[4.488, 3.136, 3.263], [1.128, 9.001, 1.851], [3.48, 6.078, 4.872], [4.928, 1.199, 1.167], [5.87, 7.55, 7.504], [7.041, 4.637, 2.256], [10.582, 9.162, 9.586], [9.865, 0.799, 7.037], [10.452, 6.174, 10.075], [6.464, 0.218, 5.366], [2.245, 4.183, 1.222], [0.984, 5.47, 3.444], [9.401, 10.937, 0.737], [8.233, 7.618, 9.498], [3.663, 1.495, 5.679], [7.845, 2.852, 5.912], [5.925, 9.847, 2.757], [3.793, 7.953, 2.598], [3.2, 8.366, 10.826], [6.649, 3.441, 10.838], [1.259, 11.059, 8.103], [2.263, 5.585, 9.573], [10.314, 3.624, 4.735], [10.932, 8.034, 5.021]], "Y": [[1.331, 0.788, 0.493], [3.981, 0.442, 9.045], [6.354, 9.51, 10.79], [8.81, 8.026, 2.243], [6.809, 5.582, 5.089], [3.228, 9.408, 5.72], [7.727, 1.286, 9.246], [4.814, 4.161, 7.671], [9.898, 3.396, 1.102], [1.033, 5.858, 6.787], [0.361, 0.193, 4.359], [8.621, 9.048, 6.514]]}}, "run_times": ["melt and quench on the learned potential PET-MAD-S 1.6 (with VASP's single points, to correct its pressure), 6 runs (97 to 102 atoms): 4,780 to 7,473 s each on 4 vCPUs (AMD EPYC, Intel Xeon).", "r²SCAN+rVV10 relaxation in VASP, 6 runs (97 to 102 atoms): 351 to 2,126 s each on 16 vCPUs (AMD EPYC, Intel Xeon).", "r²SCAN response to a field in VASP, 4 runs (97 to 102 atoms): 1,488 to 2,009 s each on 16 vCPUs (AMD EPYC).", "r²SCAN+rVV10 force constants in VASP, 4 runs (97 to 102 atoms): 476 to 731 s each on 16 vCPUs (AMD EPYC).", "r²SCAN+rVV10 elastic constants in VASP, 6 runs (97 to 102 atoms): 883 to 1,351 s each on 16 vCPUs (AMD EPYC).", "HSE06 levels in VASP, 4 runs (97 to 102 atoms): 215 to 435 s each on 16 vCPUs (AMD EPYC).", "r²SCAN optical spectrum in VASP, 4 runs (97 to 102 atoms): 464 to 1,280 s each on 16 vCPUs (AMD EPYC).", "r²SCAN response to a field in VASP (again, by damped steps, as the Born charges had missed their sum rule), 2 runs (102 atoms): 2,403 to 3,397 s each on 16 vCPUs (AMD EPYC)."]}